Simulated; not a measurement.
{"material": "amorphous Ta₂O₅", "defect": "W in place of Ta", "method": "These results are calculated by density functional theory, in the hybrid HSE06 unless a key names another functional. The film is modelled by 6 periodic cells, with no surface, which were chosen from 8 for a low energy and a wide gap. First the learned potential PET-MAD-S 1.6 quenched them from the melt at about 70 K/ps, with springs to keep hot anions from pairing. r²SCAN then aged each by keeping whichever of over 100 local disturbances lowered it, and r²SCAN+rVV10 relaxed it to zero stress. Plain r²SCAN then relaxed its atoms once more. Each site is a random Ta atom of a cell. The film only relaxes about the defect, and isn't melted or annealed with it, so an impurity that was there during growth may be bonded otherwise. Our plane-wave PAW DFT code relaxed each charge at fixed volume and spin, first in r²SCAN (500 eV) from distorted starts and from the neighbouring charges' structures, and then in HSE06 (450 eV) from the best of those, at Γ. Spin–orbit coupling and zero-point motion are left out. Charged cells have Kumagai and Oba's correction, and vertical levels that of Gake et al., both in our own code, with the film's dielectric constants from perturbation theory in r²SCAN, at Γ in one to three of its cells.", "known_error": "In our tests, mostly on vacancies, H and main-group guests in oxides and nitrides, a site's thermodynamic level in HSE06 moved by 0.05 eV in VASP at the same structures (root mean square), by 0.2 in a cell four times as large, and by 0.2 with 60% more starts, which moved a mean of six sites by 0.1. Most hardly moved, and a few by 1 eV or more. Those starts moved HSE06's vertical levels by 0.4 eV, and formation energies in both HSE06 and r²SCAN by 0.2, apart from two sites in Si₃N₄. Where we compared them, HSE06's gaps of such cells lay from about 1.5 eV under measured ones (SiO₂ and AlN) to about 1 over (Nb₂O₅), so whether a level near an edge is in a real film's gap isn't settled.", "check_against_measurements": "In HSE06, eleven vertical levels in amorphous oxides were 0.9 eV from measured absorption, photoemission and detrapping energies (root mean square), which misses our bar of 0.6, though an absorption also has the attraction that these leave out. The error in a change was 1.2 eV, against 2.1 for predicting none. HSE06's thermodynamic levels in two silicate glasses failed against redox potentials in melts: under 80% of pairs were in order, and changes were worse than predicting none. A melt compensates each charge and these cells don't, and the errors follow the defect's charge, by about 1 eV for each unit.", "definitions": "A level is the Fermi level at which two relaxed charges are equal in energy, whatever barrier lies between them. A vertical level keeps the atoms of its first charge, and has no attraction between electron and hole. Each method's edges are its own highest filled and lowest empty levels of the same cell with nothing added. They can be tail states, and they and the film's own traps can lie on the miscoordinated atoms that a fast quench leaves. U is the level at which a charge gains an electron less that at which it loses one. It is given only at sites where every carrier is on or beside the defect, and the spin on the W changes in both steps with no bond between anions made or broken, so its mean needn't be the difference of the mean levels. A carrier counts as spread if under about half of it lies in a sphere of 15 atoms' volume. So small a cell can't hold a shallow, hydrogen-like state. A state with no unpaired electron is spin-restricted. Each method has its own state of each charge, which is the lowest that it found, except that one with a spread carrier has to be 0.7 eV lower to count, and one with a carrier trapped elsewhere 0.5 eV. Charges that weren't tried can be lower, as the film itself can trap further carriers. A bond is any contact within 0.45 Å of the covalent radii's sum that no third atom bridges at over 80°. Formation energies have the Fermi level at the method's own valence edge, and exchange atoms with bcc W and bcc Ta. They leave out what the glass itself gained, where undoing the defect shows a gain. If the W held all the change, its formal valence would be the charge plus 5. An atom's spin or share is that in its Voronoi cell.", "charges_tried": ["+1", "0", "−1", "−2"], "site": "5 of 6", "place_angstrom": [4.57, 1.22, 8.19], "bonds_of_the_Ta_that_was_there_in_r2scan": "O at 1.84, O at 1.90, O at 1.95, O at 2.03, O at 2.13, O at 2.19 Å", "the_host_cells_atoms_by_number_of_bonds_in_r2scan": {"O": {"2": 46, "3": 28, "4": 1}, "Ta": {"5": 4, "6": 22, "7": 4}}, "structure_before_relaxing_made_from_the_r2scan_host": {"lattice_angstrom": [[11.188, -0.169, 0.145], [-0.169, 11.082, -0.002], [0.145, -0.003, 11.201]], "positions_angstrom": {"O1": [6.1, 0.51, 3.44], "O2": [3.11, 2.19, 7.35], "O3": [4.38, 4.87, 0.02], "O4": [6.13, 5.09, 5.58], "O5": [0.82, 10.47, 2.0], "O6": [4.6, 9.61, 4.82], "O7": [9.09, 10.78, 1.97], "O8": [0.57, 0.98, 8.39], "O9": [0.73, 4.13, 7.54], "O10": [9.71, 7.68, 3.4], "O11": [3.5, 2.63, 1.59], "O12": [9.59, 8.35, 9.29], "O13": [4.01, 9.97, 1.25], "O14": [8.76, 10.92, 9.41], "O15": [4.6, 9.09, 10.07], "O16": [3.33, 5.51, 2.93], "O17": [3.1, 0.1, 9.02], "O18": [5.71, 1.5, 1.23], "O19": [4.59, 2.23, 10.13], "O20": [6.05, 4.83, 8.09], "O21": [6.39, 0.8, 9.21], "O22": [9.71, 0.14, 6.88], "O23": [9.81, 6.3, 5.38], "O24": [10.11, 3.0, 6.06], "O25": [3.86, 6.84, 5.2], "O26": [0.37, 4.98, 4.87], "O27": [10.15, 3.55, 3.37], "O28": [6.95, 10.17, 12.5], "O29": [2.79, 3.98, 9.33], "O30": [-0.03, 6.55, 7.56], "O31": [8.14, 2.35, 8.05], "O32": [9.14, 8.61, 0.85], "O33": [0.93, 9.66, 8.52], "O34": [7.57, 3.11, 5.21], "O35": [7.09, 9.66, 7.77], "O36": [0.01, 6.6, 10.35], "O37": [0.49, 1.55, 3.14], "O38": [0.89, 6.17, 2.88], "O39": [8.79, 1.08, 3.94], "O40": [1.52, 7.44, 5.15], "O41": [5.89, 5.18, 2.36], "O42": [2.36, 9.25, 3.44], "O43": [8.45, 7.59, 7.0], "O44": [1.82, 1.86, 10.88], "O45": [2.09, 7.64, 9.39], "O46": [1.74, 10.23, 5.74], "O47": [2.69, 7.3, 1.06], "O48": [7.92, 6.28, 9.79], "O49": [4.79, 10.83, 7.16], "O50": [7.19, 0.45, 6.14], "O51": [6.9, 3.79, 10.48], "O52": [0.43, 8.21, 1.3], "O53": [1.65, 4.66, 0.56], "O54": [2.71, 4.32, 5.5], "O55": [5.72, 6.98, 11.16], "O56": [10.16, 5.57, 1.59], "O57": [7.99, 1.14, 0.3], "O58": [3.09, 0.8, 3.71], "O59": [7.5, 2.82, 2.52], "O60": [0.53, 1.07, 5.44], "O61": [8.24, 5.35, 3.58], "O62": [7.25, 9.03, 10.39], "O63": [5.06, 3.07, 3.88], "O64": [3.33, 8.65, 7.23], "O65": [7.87, 9.23, 5.02], "O66": [10.68, -0.37, -0.19], "O67": [5.18, 7.85, 2.11], "O68": [5.91, 7.12, 8.54], "O69": [3.61, 5.64, 7.52], "O70": [5.64, 2.48, 7.24], "O71": [10.62, 9.77, 4.23], "O72": [2.04, 9.85, 10.88], "O73": [10.64, 8.9, 6.71], "O74": [8.71, 4.79, 7.34], "O75": [5.92, 7.94, 6.22], "Ta76": [8.67, 10.23, 11.2], "Ta77": [4.54, 1.67, 2.87], "Ta78": [6.48, 2.0, 10.72], "Ta79": [6.83, 4.14, 3.71], "Ta80": [2.9, 3.38, -0.1], "Ta81": [3.0, 8.69, 5.35], "Ta82": [2.57, 3.99, 7.44], "Ta83": [1.21, 0.3, 10.06], "Ta84": [7.77, 7.99, 8.67], "Ta85": [10.18, 5.46, 3.55], "Ta86": [0.65, 6.26, 0.85], "Ta87": [8.11, 0.46, 7.83], "Ta88": [3.06, 9.19, 9.05], "Ta89": [5.53, 8.94, 0.55], "Ta90": [11.35, 10.69, 7.07], "Ta91": [5.21, 6.3, 6.72], "Ta92": [6.24, 5.57, 9.9], "Ta93": [4.51, 6.12, 1.58], "Ta94": [7.18, 3.6, 6.96], "Ta95": [10.26, 9.18, 2.29], "Ta96": [10.3, 2.02, 4.45], "Ta97": [7.61, 0.88, 2.38], "Ta98": [10.47, 4.8, 6.7], "Ta99": [0.14, 7.77, 8.89], "Ta100": [9.44, 8.26, 5.37], "Ta101": [1.36, 0.01, 3.9], "Ta102": [2.2, 5.79, 4.43], "Ta103": [6.16, 9.85, 5.91], "Ta104": [2.3, 9.15, 1.49], "W105": [4.57, 1.22, 8.19]}}, "gap_in_hse06_ev": 4.89, "gap_in_r2scan_ev": 3.77, "levels": [{"charges": "+1/0", "above_valence_edge_in_hse06_ev": 3.66, "below_conduction_edge_in_hse06_ev": 1.23, "above_valence_edge_in_r2scan_ev": 3.01}, {"charges": "0/−1", "above_valence_edge_in_hse06_ev": 4.39, "below_conduction_edge_in_hse06_ev": 0.5, "above_valence_edge_in_r2scan_ev": 3.64}, {"charges": "−1/−2", "above_valence_edge_in_hse06_ev": 4.58, "below_conduction_edge_in_hse06_ev": 0.31, "above_valence_edge_in_r2scan_ev": 3.72}], "vertical_levels": [{"from_charge": "+1", "to_charge": "0", "above_valence_edge_in_hse06_ev": 4.54, "below_conduction_edge_in_hse06_ev": 0.34}, {"from_charge": "0", "to_charge": "+1", "above_valence_edge_in_hse06_ev": 2.68, "below_conduction_edge_in_hse06_ev": 2.21}, {"from_charge": "−1", "to_charge": "0", "above_valence_edge_in_hse06_ev": 3.32, "below_conduction_edge_in_hse06_ev": 1.57}, {"from_charge": "−2", "to_charge": "−1", "above_valence_edge_in_hse06_ev": 3.45, "below_conduction_edge_in_hse06_ev": 1.44}], "u_by_charge_in_hse06_ev": {"0": 0.72, "−1": 0.19}, "states_in_hse06": [{"charge": "+1", "unpaired_electrons": 0, "lowest_of_the_charges_tried_at_fermi_levels": "below 3.66 eV", "formation_energy_in_r2scan_ev": 0.5, "correction_included_in_hse06_ev": 0.05, "bonds_of_the_added_W": "O at 1.74, O at 1.81, O at 1.88, O at 2.00, O at 2.08, O at 2.12 Å", "unpaired_electrons_tried_in_either_method": [0], "starts": {"HSE06": 1, "r²SCAN": 6}, "largest_force_ev_per_angstrom": 0.013}, {"charge": "0", "unpaired_electrons": 1, "carriers": "on or beside the defect", "lowest_of_the_charges_tried_at_fermi_levels": "above 3.66 eV and below 4.39 eV", "formation_energy_in_r2scan_ev": 3.51, "bonds_of_the_added_W": "O at 1.74, O at 1.88, O at 1.93, O at 2.06, O at 2.12, O at 2.21 Å", "atoms_with_most_spin": [{"atom": "W105", "spin": 0.69}], "unpaired_electrons_tried_in_either_method": [1], "starts": {"HSE06": 1, "r²SCAN": 6}, "largest_force_ev_per_angstrom": 0.017}, {"charge": "−1", "unpaired_electrons": 2, "carriers": "on or beside the defect", "lowest_of_the_charges_tried_at_fermi_levels": "above 4.39 eV and below 4.58 eV", "formation_energy_in_r2scan_ev": 7.15, "correction_included_in_hse06_ev": 0.05, "bonds_of_the_added_W": "O at 1.87, O at 1.94, O at 1.95, O at 2.09, O at 2.14, O at 2.21 Å", "atoms_with_most_spin": [{"atom": "W105", "spin": 1.34}], "other_minima": [{"uncorrected_energy_over_this_in_hse06_ev": 0.19, "unpaired_electrons": 0}], "unpaired_electrons_tried_in_either_method": [0, 2], "starts": {"HSE06": 2, "r²SCAN": 11}, "largest_force_ev_per_angstrom": 0.022}, {"charge": "−2", "unpaired_electrons": 1, "carriers": "on or beside the defect", "lowest_of_the_charges_tried_at_fermi_levels": "above 4.58 eV", "formation_energy_in_r2scan_ev": 10.87, "correction_included_in_hse06_ev": 0.17, "bonds_of_the_added_W": "O at 1.87, O at 2.04, O at 2.05, O at 2.07, O at 2.08, O at 2.08 Å", "atoms_with_most_spin": [{"atom": "W105", "spin": 0.6}], "other_minima": [{"uncorrected_energy_over_this_in_hse06_ev": 0.1, "unpaired_electrons": 3, "carriers": "some away from the defect"}], "unpaired_electrons_tried_in_either_method": [1, 3], "starts": {"HSE06": 2, "r²SCAN": 11}, "largest_force_ev_per_angstrom": 0.016, "relaxed_positions_of_atoms_that_moved_over_0.15_angstrom": {"O2": [3.29, 2.32, 7.57], "O6": [4.6, 9.68, 4.96], "O9": [0.69, 3.98, 7.49], "O12": [9.74, 8.24, 9.28], "O14": [8.91, 10.84, 9.41], "O17": [3.12, 0.22, 9.14], "O19": [4.39, 2.39, 10.18], "O21": [6.65, 0.6, 9.22], "O29": [2.53, 4.18, 9.43], "O30": [0.15, 6.49, 7.53], "O31": [8.3, 2.27, 7.98], "O35": [7.24, 9.54, 7.85], "O36": [0.23, 6.65, 10.32], "O45": [2.24, 7.79, 9.27], "O49": [4.74, 10.52, 7.61], "O50": [7.08, 0.38, 6.26], "O51": [6.84, 3.73, 10.34], "O53": [1.59, 4.68, 0.71], "O65": [7.86, 9.2, 5.19], "O70": [5.8, 2.42, 7.41], "Ta78": [6.31, 1.94, 10.58], "Ta84": [7.92, 7.9, 8.75], "Ta88": [3.23, 9.39, 8.92], "Ta99": [0.35, 7.77, 8.81], "Ta103": [6.05, 9.8, 6.19], "W105": [4.81, 1.27, 8.51]}}]}